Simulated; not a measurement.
{"formula": "SiO2", "space_group": "Cmc2_1", "property": "dielectric response", "method": {"name": "r²SCAN perturbation theory, at 0 K", "program": "dft", "known_error": "In our tests against measurements, in r²SCAN, electronic permittivities of main-group and closed-shell compounds were typically 4% too high (65 crystals), and static ones under 20 were 4% off (85, mostly measured at room temperature)."}, "notes": ["The indices and the reflectance, at normal incidence, hold well below the gap and above the vibrations, and the polarisability is by Clausius and Mossotti's relation. A single permittivity is a mean over directions, and the single index and the reflectance follow from the mean electronic permittivity. The principal indices are listed lowest first, and the birefringence is their spread.", "Tensors have x along a and y in the plane of a and b, and a Born tensor is that of the atom at its site's listed position, with a row for each direction of the field. An element's sites are numbered in the structure's order.", "The listed frequencies are harmonic, at Γ and transverse, with each degenerate set given once. Stability away from Γ wasn't calculated.", "The static permittivity is for a cell that keeps its shape, so it leaves out any part from a piezoelectric strain.", "The remaining notes are on the crystal's structure and ground state.", "The gap in r²SCAN is typically 20 to 30% too narrow, by our tests."], "caution": "Some of these results are doubtful; see the notes after them.", "structure": {"cell": {"a": 14.031, "b": 17.374, "c": 5.054}, "sites": [["Si", "4a", 0, 0.1218, 0], ["Si", "4a", 0, 0.2262, 0.5], ["Si", "8b", 0.2043, 0.0487, 0.0664], ["Si", "8b", 0.2061, 0.2887, 0.5673], ["O", "4a", 0, 0.1535, 0.6996], ["O", "4a", 0, 0.1945, 0.1996], ["O", "8b", 0.0925, 0.279, 0.5477], ["O", "8b", 0.0924, 0.0692, 0.0478], ["O", "8b", 0.2288, 0.0193, 0.3607], ["O", "8b", 0.2322, 0.3767, 0.4992], ["O", "8b", 0.2414, 0.2688, 0.8633]], "relaxed_in": "r²SCAN", "starting_structure": "a calculated one from the Materials Project"}, "values": {"static_permittivity": 3.4, "electronic_permittivity": 1.98, "ionic_permittivity": 1.42, "refractive_index": 1.41, "principal_refractive_indices": [1.399, 1.402, 1.414], "birefringence": 0.015, "reflectance_below_the_gap": 0.028, "electronic_polarisability_Å3_per_formula_unit": 3.01, "static_permittivity_tensor": [[3.39, 0, 0], [0, 3.29, 0], [0, 0, 3.51]], "electronic_permittivity_tensor": [[1.96, 0, 0], [0, 1.97, 0], [0, 0, 2.0]], "born_charges_e": [{"site": "Si1", "mean": 3.18, "tensor": [[3.21, 0, 0], [0, 2.96, -0.24], [0, 0.18, 3.36]]}, {"site": "Si2", "mean": 3.33, "tensor": [[3.77, 0, 0], [0, 2.85, 0.24], [0, -0.18, 3.38]]}, {"site": "Si3", "mean": 3.28, "tensor": [[2.88, 0.31, -0.05], [-0.01, 3.63, -0.3], [0.05, 0.23, 3.33]]}, {"site": "Si4", "mean": 3.29, "tensor": [[3.35, 0.65, 0.07], [0.61, 3.17, -0.2], [-0.02, 0.25, 3.36]]}, {"site": "O1", "mean": -1.64, "tensor": [[-1.07, 0, 0], [0, -1.51, 0.75], [0, 0.85, -2.33]]}, {"site": "O2", "mean": -1.63, "tensor": [[-1.11, 0, 0], [0, -1.47, -0.75], [0, -0.85, -2.32]]}, {"site": "O3", "mean": -1.68, "tensor": [[-2.78, -0.73, -0.19], [-0.77, -1.2, -0.09], [-0.12, -0.06, -1.05]]}, {"site": "O4", "mean": -1.59, "tensor": [[-2.33, 0.58, -0.14], [0.67, -1.39, 0.12], [-0.13, 0.02, -1.07]]}, {"site": "O5", "mean": -1.63, "tensor": [[-0.91, -0.06, -0.01], [-0.06, -1.71, 0.85], [-0.02, 0.79, -2.26]]}, {"site": "O6", "mean": -1.67, "tensor": [[-1.33, -0.96, -0.02], [-0.77, -2.62, 0.01], [-0.01, 0.01, -1.04]]}, {"site": "O7", "mean": -1.63, "tensor": [[-1.27, 0.04, -0.47], [0.07, -1.3, 0.52], [-0.57, 0.65, -2.32]]}], "infrared_active_frequencies_cm-1": [35, 65, 78, 82, 89, 97, 112, 113, 139, 140, 145, 192, 197, 206, 223, 251, 256, 258, 270, 272, 286, 294, 299, 328, 336, 345, 357, 363, 385, 393, 398, 404, 418, 421, 425, 429, 437, 438, 444, 454, 457, 458, 467, 523, 543, 553, 569, 635, 710, 748, 749, 752, 775, 775, 776, 777, 794, 798, 802, 807, 811, 1077, 1077, 1084, 1085, 1086, 1095, 1100, 1100, 1100, 1105, 1161, 1178, 1190, 1191, 1209, 1223, 1233, 1236, 1239], "permittivity_that_each_adds": [0.0, 0.01, 0.0, 0.0, 0.0, 0.0, 0.0, 0.0, 0.0, 0.01, 0.0, 0.0, 0.0, 0.0, 0.0, 0.0, 0.0, 0.0, 0.01, 0.0, 0.0, 0.01, 0.0, 0.0, 0.0, 0.0, 0.01, 0.03, 0.0, 0.01, 0.08, 0.07, 0.02, 0.01, 0.02, 0.05, 0.06, 0.0, 0.07, 0.01, 0.2, 0.01, 0.11, 0.0, 0.03, 0.01, 0.0, 0.02, 0.0, 0.0, 0.0, 0.0, 0.0, 0.0, 0.01, 0.0, 0.0, 0.0, 0.01, 0.0, 0.0, 0.05, 0.0, 0.01, 0.0, 0.11, 0.16, 0.13, 0.0, 0.0, 0.02, 0.0, 0.0, 0.0, 0.0, 0.0, 0.0, 0.0, 0.0, 0.01], "other_optical_frequencies_cm-1": [2, 23, 87, 137, 165, 236, 252, 284, 333, 342, 371, 387, 398, 429, 449, 533, 689, 782, 787, 808, 1086, 1094, 1103, 1180, 1238], "highest_polar_longitudinal_frequency_cm-1": 1270}, "measured": ["Measured on SiO2 (amorphous): electronic permittivity 2.13 (293 K, square of refractive index).", "Measured on SiO2 (amorphous): electronic permittivity 2.25.", "Measured on SiO2 (α-quartz, P3121): electronic permittivity 2.4.", "Measured on SiO2 (P42/mnm): highest zone-centre phonon 966.2 cm⁻¹ (Raman).", "Measured on SiO2 (rutile (stishovite), P42/mnm): highest zone-centre phonon 967 cm⁻¹ (Raman scattering).", "Measured on SiO2 (amorphous, fused quartz): refractive index 1.46 (visible).", "Measured on SiO2 (quartz, P3121): refractive index 1.543 (single crystal, at 755 nm).", "Measured on SiO2 (quartz, P3121): refractive index 1.544 (optical frequencies).", "Measured on SiO2 (quartz (amethyst), P3121): size of the birefringence 0.009 (single crystal).", "Measured on SiO2 (quartz, P3121): size of the birefringence 0.009 (approximate value).", "Measured on SiO2 (amorphous, fused quartz): static permittivity 3.9 (at 1 MHz).", "Measured on SiO2 (phase not stated): static permittivity 4 (298 K).", "Measured on SiO2 (amorphous, vitreous silica): static permittivity 3.8 (293 K)."], "ground_state": {"method": "r²SCAN", "program": "dft", "energy_above_hull_meV_per_atom": 13, "magnetic_order": "none"}, "notes_on_the_results": {"notes": ["Of the 1.42 that the ions add to the mean permittivity, 0.20 comes from the vibration at 457 cm⁻¹ (kinetic energy 67% O and 33% Si), 0.16 from that at 1095 cm⁻¹ (76% O and 24% Si) and 0.13 from that at 1100 cm⁻¹ (76% O and 24% Si). The polar vibrations' mean frequency, weighted by what each adds and taken over inverse squares, is 537 cm⁻¹. That leaves out those under 363 cm⁻¹, which together add only 0.07.", "The lowest optical vibration's kinetic energy is 80% O and 20% Si, and the highest one's 74% O and 26% Si.", "The lowest frequency is too near zero to tell whether the crystal would distort, since for such a vibration a real one under 20 cm⁻¹ can't be told from an imaginary one.", "The stiffness against its softest strain is too small, or too uncertain, to tell whether the structure is mechanically stable.", "The remaining notes are on the crystal's structure and ground state.", "The crystal lies 13 meV per atom above another structure of this formula, a measured one (COD 9005017) in space group P3_221."]}, "run_times": {"this_property": ["r²SCAN DFPT Γ-point phonons, permittivity and Born charges with their ground state (36 atoms, 16 k-points, further k-points of its own for the field's response): 57 s on 16 vCPUs (AMD EPYC)."]}}